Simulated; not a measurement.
{"formula": "Rb2TeS", "space_group": "Pnma", "property": "electric field gradients and quadrupole couplings", "method": {"name": "r²SCAN+rVV10", "program": "dft", "known_error": "In our tests on 74 crystals, 83 quadrupole couplings of various elements lay typically 10% from the measured ones, and within 25% four times in five, though small ones can be far off."}, "notes": ["The gradients are for atoms at rest. Vzz is the tensor's principal value of largest size. A coupling is the size of eQVzz/h, for the isotope's tabulated quadrupole moment Q (Stone, IAEA, INDC(NDS)-0833, 2021).", "Spin–orbit coupling is left out, which can move the gradients at and beside Te. In our tests it moved some heavy elements' by next to nothing, and Bi's in Bi₂Se₃ by over half.", "The remaining notes are on the crystal's structure and ground state.", "The gap in r²SCAN+rVV10 is typically 20 to 30% too narrow, by our tests."], "caution": "Some of these results are doubtful; see the notes after them.", "structure": {"cell": {"a": 9.154, "b": 9.547, "c": 6.529}, "sites": [["Rb", "8d", 0.1201, 0.0524, 0.2314], ["Te", "4c", 0.1336, 0.25, 0.7222], ["S", "4c", 0.3595, 0.25, 0.49]], "relaxed_in": "r²SCAN+rVV10", "starting_structure": "a calculated one from the Alexandria database"}, "values": {"sites": {"Rb": {"Vzz_1e21_V_per_m2": -3.32, "asymmetry": 0.98, "isotope": "87Rb", "quadrupole_coupling_size_MHz": 10.7, "highest_NQR_line_MHz": 6.15}, "Te": {"Vzz_1e21_V_per_m2": 102, "asymmetry": 0.0}, "S": {"Vzz_1e21_V_per_m2": 16.4, "asymmetry": 0.42, "isotope": "33S", "quadrupole_coupling_size_MHz": 27.4, "highest_NQR_line_MHz": 14.1}}}, "ground_state": {"method": "r²SCAN+rVV10", "program": "dft", "energy_above_hull_meV_per_atom": 2, "magnetic_order": "none"}, "notes_on_the_results": {"notes": ["Where the asymmetry is near 1, Vzz's sign and axis say little."]}, "run_times": {"this_property": ["r²SCAN+rVV10 single point with electric field gradients (16 atoms, 72 k-points): 10 s on 16 vCPUs (AMD EPYC)."]}}